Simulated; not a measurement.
{"formula": "TaNi7As2", "space_group": "I4/mmm", "property": "magnetic moments under pressure", "method": {"name": "r²SCAN, from cells of slightly less and more volume with the shape and atoms relaxed, at 0 K", "program": "dft", "known_error": "In our tests of r²SCAN on three strongly magnetic metals, the net moment's fall with pressure was within 12% of the measured one in two of them, but three times too small in YFe₂, and in 29 crystals whose d ln m/d ln V was 1 or more, another meta-GGA found no magnetic order in half, and typically differed by a factor of two in the rest."}, "notes": ["The values leave out spin–orbit coupling."], "caution": "Some of these results are doubtful; see the notes after them.", "values": {"log_moment_slope_with_log_volume": 2.27, "hydrostatic_bulk_modulus_GPa": 184}, "structure": {"cell": {"a": 3.669, "c": 19.024}, "sites": [["Ta", "2a", 0, 0, 0], ["Ni", "2b", 0, 0, 0.5], ["Ni", "4d", 0, 0.5, 0.25], ["Ni", "8g", 0, 0.5, 0.094], ["As", "4e", 0, 0, 0.3263]], "relaxed_in": "r²SCAN", "starting_structure": "a calculated one from the Alexandria database"}, "ground_state": {"method": "r²SCAN", "program": "dft", "energy_above_hull_meV_per_atom": 50, "magnetic_order": "ferromagnetic", "kind_of_order_is_decided_in_this_method": false}, "notes_on_the_results": {"notes": ["With 2% less and more volume (steps of 0.02 in ln V), and the shape and atoms relaxed, in the same magnetic order, the pressure changes by +3.87 and −3.50 GPa, which is a bulk modulus of 184 GPa. Each 1% of volume changes a by 0.33% and c by 0.35%.", "The integral of the spin density's size, which is 0.11 μB per atom, changes by −4.65% when squeezed and by +4.42% when stretched, so d ln m/d ln V is 2.27. The net moment changes by −0.036 and +0.035 μB per formula unit.", "Its elastic constants didn't settle whether the structure is mechanically stable, and these results are for it with its symmetry kept.", "The remaining notes are on the crystal's structure and ground state.", "The magnetic order is undecided, since the lowest states are too close to rank with confidence. DFT often gives a metal weak moments that the real one lacks, so this one's may not be real."]}, "run_times": {"this_property": ["r²SCAN relaxation in a fixed cell, 5 runs (10 atoms, 675 k-points, spin-polarised): from 18 s to 56 s (both of those: 3 steps) on 16 vCPUs (Intel Xeon), summing to 2.8 min."]}}